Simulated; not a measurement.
{"formula": "Ce(CO3)2", "space_group": "I-42d", "property": "effective masses", "method": {"name": "r²SCAN without spin–orbit coupling or phonons, as the bare bands' conductivity masses, averaged over each edge's carriers at 300 K", "program": "The DFT code and BoltzTraP2 26.3.1"}, "notes": ["A carrier's mass is the harmonic mean over directions.", "The distance to the next band is the least at one k-point, among the states within 0.1 eV of the edge.", "Values are capped at 50 mₑ. A heavier mass is only rough, and the interpolation's noise can make it far too light.", "Coordinates of k are in the reciprocal axes of the conventional cell.", "The remaining notes are on the crystal's structure and ground state.", "The gap in r²SCAN is typically 20 to 30% too narrow, by our tests."], "caution": "Some of these results are doubtful; see the notes after them.", "values": {"electron_mass_mₑ": "over 50", "electron_masses_by_direction_mₑ": {"in the ab plane": "over 50", "along c": "over 50"}, "electron_density_of_states_mass_mₑ": "over 50", "conduction_bottom_at": "near k = (0.79, 0.21, 0.29)", "distance_to_the_next_conduction_band_eV": 0.0, "hole_mass_mₑ": 3.1, "hole_masses_by_direction_mₑ": {"in the ab plane": 3.0, "along c": 3.6}, "hole_density_of_states_mass_mₑ": 4.6, "effective_density_of_valence_states_at_300_K_per_cm3": 2.5e+20, "valence_top_at": "zone-boundary point k = (1, 0, 0)", "distance_to_the_next_valence_band_eV": 0.0}, "structure": {"cell": {"a": 7.997, "c": 6.542}, "sites": [["Ce", "4a", 0, 0, 0], ["C", "8d", 0.317, 0.25, 0.125], ["O", "8d", 0.1554, 0.25, 0.125], ["O", "16e", 0.1051, 0.1378, 0.7238]], "relaxed_in": "r²SCAN", "starting_structure": "a calculated one from the Alexandria database"}, "ground_state": {"method": "r²SCAN", "program": "dft", "energy_above_hull_meV_per_atom": 0, "magnetic_order": "none"}, "notes_on_the_results": {"notes": ["Electrons, whose edge lies at a point near k = (0.79, 0.21, 0.29): 78 mₑ in the ab plane and 72 along c, with a harmonic mean of 76. Their density-of-states mass, with all bands and valleys, is 68 mₑ. At the edge's own wavevector, the next band lies 0.03 eV higher. Among the states within 0.1 eV of the edge, that vertical distance falls to zero.", "Two bands meet at the valence top, to within 5 meV.", "HSE06 puts the conduction bottom at Γ, so the electrons' masses may differ from these.", "The gap of these bands, 1.39 eV, is well under HSE06's with spin–orbit coupling, 2.41, so their edges may be other states than the real ones, or have other shapes.", "The conduction band may be cerium's 4f, which r²SCAN misplaces.", "A check of the slopes at some points suggests that the interpolation makes the electrons about 8% too heavy."], "on_the_method": {"known_error": "We have no test on bands as narrow as its electrons' and holes', whose masses depend strongly on the functional, and whose real carriers often hop as small polarons."}}, "run_times": {"this_property": ["r²SCAN single point with band energies, 3 runs (18 atoms, 45 k-points): from 9 s (bands at 1 k-point) to 14 s (bands at 44 k-points) on 4 vCPUs, summing to 36 s.", "r²SCAN single point with band energies, 3 runs (18 atoms, 45 k-points): from 18 s (bands at 126 k-points) to 25 s (bands at 320 k-points) on 16 vCPUs (AMD EPYC), summing to 66 s.", "BoltzTraP2, band interpolation and Boltzmann transport (18 atoms, 18 bands, 166 irreducible k-points): 9 s on 4 vCPUs (AMD EPYC).", "Together these used 21 vCPU-minutes."]}}